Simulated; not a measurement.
{"fragment": "cyclo[CH2CH2CH2CH2CH]", "formula": "C5H9", "face": "C54-TiSi₂(131)", "about": "Part of a network of reactions for the thermal atomic layer deposition of TiSi2 on itself. The slab was cut from the crystal at rev-vdW-DF2's lattice (a = 4.805, b = 8.267, c = 8.541 Å), and is 7.5 Å thick, with its lowest 50% of atoms held and Si and Ti outermost. In rev-vdW-DF2 its surface energy is 10% above that of the lowest face that was tried, (111), at chemical potentials midway between those of the film's equilibria with its two neighbouring solids. In rev-vdW-DF2's tests of this slab with Cl, CO and an adatom, a finer k-mesh than the energies' moved an energy of adsorption by up to 0.01 eV (0.8%), a wider cell (where the site was the same) by 0.008 eV (0.5%), and more held layers by 0.01 eV (0.7%), where the percentages are of those energies' mean size. By rev-vdW-DF2's static energies this ending would take up more Si even at the film's Si-poor limit, so a lone fragment here binds to a face that would probably be partly covered. The film is taken to be this form of the crystal, though it may grow in another, or be amorphous.", "method": "Plane-wave PAW DFT. rev-vdW-DF2 made the structures and vibrations, from starts that learned potentials proposed, and r²SCAN+rVV10, optB88-vdW and RPBE are single points on those structures. optB88-vdW is close kin to rev-vdW-DF2, so their agreement shows little, and RPBE has no dispersion, so it binds large fragments too weakly. A star marks what is adsorbed. Each fragment is alone in its cell on a clean face, where a film that grows is crowded and rough. Energies are electronic, with no zero-point energy unless they say so. The slab is Ti24Si48, with its lowest 36 atoms held, in a cell of 1.11 nm² by 25 Å, with a dipole correction. Its k-mesh is 2×2 shifted for structures and 3×3 shifted for energies, which are extrapolated from a Gaussian smearing of 0.2 eV. Each energy had a search for lower electronic states. rev-vdW-DF2's also tested for a magnet, and the other methods have spin only where it found one. Free molecules and solids were relaxed in rev-vdW-DF2 too, in cells and meshes of their own, and each method has one cutoff for them and the slab. Atoms count as bonded within 1.22 times the sum of their covalent radii plus 0.1 Å, and hollows of different stacking aren't told apart. Wavenumbers are with the slab held still, so by the reduced mass the stretch of a bond to one of its atoms is too low, by up to about half where that atom is much the lighter.", "search": "The learned potential PET-MAD relaxed 112 starts, which were made by docking it at random sites. It then tried 96 changes to the lowest. Another learned potential relaxed 144 more starts. DFT relaxed 5 of the proposed structures.", "known_errors": ["Against 9 binding energies of H, O and small molecules on Ru, Rh and Ir, derived from measurements, the mean absolute error was 0.33 eV (29% of the mean size) in rev-vdW-DF2, 0.49 (43%) in r²SCAN+rVV10, 0.33 (29%) in optB88-vdW and 0.29 (25%) in RPBE. In rev-vdW-DF2, all of them were too strong. RPBE's error is mostly that of NH₃ and two alkanes, which it binds too weakly or not at all. In rev-vdW-DF2, 7 differences between them of over 0.2 eV (0.61 on average) were 25% off, and 100% had the right sign. So rev-vdW-DF2 missed our pass mark (0.2 eV and 25%, with differences under 50% off and 85% right in sign). Trends between faces are barely tested. No measured case had a halogen, a precursor or a large ligand, or was on Mo or a compound.", "A random 75 early fragments were searched again, about three times as hard and from another seed. In rev-vdW-DF2 that found a state over 0.1 eV lower (3% of a mean formation energy) in 6 of them, by at most 0.8 eV. The larger ones among them had had about 50 to 65 starts on PET-MAD, where later ones have 112."], "first_starts_that_became_something_else_on_PET-MAD": {"cyclo[CH2CH2CH2CHCH]* + H*": 1}, "formation_energy_eV": {"reaction": "5 CH4(g) → cyclo[CH2CH2CH2CH2CH]* + 5.5 H2(g)", "rev-vdW-DF2": 3.03, "r²SCAN+rVV10": 3.47, "optB88-vdW": 3.04, "RPBE": 4.85, "range": "1.82 eV, 51% of their mean size (0.44 eV without RPBE)", "signs": "agree"}, "in_rev-vdW-DF2": {"bonded": "C to 1 Si; H to 1 Ti (×2)", "bonds_to_the_slab_Å": {"C1–Si(s)": [1.97], "H7–Ti(s)": [2.05], "H11–Ti(s)": [2.04]}, "own_bonds_Å": {"C1–C3": 1.54, "C3–C6": 1.54, "C6–C9": 1.55, "C1–C12": 1.53, "C9–C12": 1.54}, "bader_charge_e": -0.66, "bader_charges_e": {"C1": -0.56, "C3": 0.03, "C6": -0.03, "C9": -0.03, "C12": 0.04}, "work_function_eV": {"clean": 4.38, "with_it": 3.72}, "d_band_centre_of_the_bonded_atoms_when_clean_eV": 0.95, "largest_move_of_a_slab_atom_Å": 0.18, "poses_and_their_eV_above_it_on_the_structures_mesh": [["C to 1 Si; H to 1 Ti (×2)", 0.0], ["C to 1 Si; C to 1 Ti; H to 1 Ti (×2)", 0.09], ["C to 1 Si; C to 1 Ti; H to 1 Ti", 0.1], ["C to 1 Si and 1 Ti; H to 1 Ti (×2); C to 1 Ti", 0.19]], "structure_Å": "C1 0.00 0.00 2.09; H2 -0.98 0.38 2.43; C3 1.17 0.80 2.69; H4 0.99 0.97 3.77; H5 1.33 1.79 2.23; C6 2.39 -0.13 2.53; H7 3.00 0.21 1.63; H8 3.13 -0.02 3.33; C9 1.81 -1.56 2.48; H10 2.27 -2.21 3.24; H11 2.01 -2.16 1.54; C12 0.29 -1.41 2.64; H13 -0.27 -2.20 2.11; H14 0.02 -1.46 3.71; Si(s) 0.06 0.11 0.13; Ti(s) 2.62 -0.96 -0.01"}, "run_times": ["a search for a fragment's poses with the learned potential PET-MAD (86 atoms): 614 s on 16 vCPUs (AMD EPYC).", "relaxations with a learned potential, and not DFT (86 atoms): 26 s on one shared H100.", "rev-vdW-DF2 relaxation of a slab, 6 runs (72 to 86 atoms): 31 to 364 s each on 16 vCPUs (AMD EPYC, Intel Xeon).", "rev-vdW-DF2 single point on a slab, with a search for lower electronic states, 4 runs (72 to 86 atoms): 14 to 344 s each on 16 vCPUs (AMD EPYC).", "r²SCAN+rVV10 single point on a slab, with a search for lower electronic states, 2 runs (72 to 86 atoms): 104 to 115 s each on 16 vCPUs (AMD EPYC).", "optB88-vdW single point on a slab, with a search for lower electronic states, 2 runs (72 to 86 atoms): 31 to 78 s each on 16 vCPUs (AMD EPYC, Intel Xeon).", "RPBE single point on a slab, with a search for lower electronic states, 2 runs (72 to 86 atoms): 32 to 40 s each on 16 vCPUs (AMD EPYC, Intel Xeon).", "rev-vdW-DF2 force constants of an adsorbate by finite differences in the DFT code, 3 runs (86 atoms): 313 to 452 s each on 16 vCPUs (AMD EPYC, Intel Xeon)."]}